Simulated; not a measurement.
{"formula": "BaSr2Pd", "space_group": "Pnna", "property": "electric field gradients and quadrupole couplings", "method": {"name": "r²SCAN", "program": "our DFT code", "known_error": "In our tests on 74 crystals, 83 quadrupole couplings of various elements lay typically 10% from the measured ones, and within 25% four times in five, though small ones can be far off."}, "notes": ["The gradients are for atoms at rest. Vzz is the tensor's principal value of largest size. A coupling is the size of eQVzz/h, for the isotope's tabulated quadrupole moment Q (Stone, IAEA, INDC(NDS)-0833, 2021).", "The gradient at Pd is what is left of large parts that cancel. In our repeats of gradients over 0.3 × 10²¹ V/m² that passed our other checks, our DFT code's and VASP's sizes differed by over a quarter at 3 of 36 sites of Pd and 12 of 55 of Pt."], "caution": "Some of these results are doubtful; see the notes after them.", "values": {"sites": {"Ba": {"Vzz_1e21_V_per_m2": -4.93, "asymmetry": 0.56, "Vzz_axis": "at 25° to its shortest bond (to Pd)", "isotope": "137Ba", "quadrupole_coupling_size_MHz": 28.2, "highest_NQR_line_MHz": 14.8}, "Sr": {"Vzz_1e21_V_per_m2": 3.6, "asymmetry": 0.24, "isotope": "87Sr", "quadrupole_coupling_size_MHz": 26.5, "highest_NQR_line_MHz": 4.4}, "Pd": {"Vzz_1e21_V_per_m2": 1.93, "asymmetry": 0.75, "isotope": "105Pd", "quadrupole_coupling_size_MHz": 30.8, "highest_NQR_line_MHz": 8.51}}}, "structure": {"cell": {"a": 7.67, "b": 7.306, "c": 13.289}, "sites": [["Ba", "4d", 0.0823, 0.25, 0.25], ["Sr", "8e", 0.0774, 0.2352, 0.5757], ["Pd", "4c", 0.25, 0, 0.4141]], "relaxed_in": "r²SCAN", "starting_structure": "a calculated one from the Alexandria database"}, "ground_state": {"method": "r²SCAN", "program": "our DFT code", "energy_above_hull_meV_per_atom": 15, "magnetic_order": "none"}, "notes_on_the_results": {"notes": ["At Sr and Pd, a coarser mesh of k-points may change the gradient by up to a quarter, or by 0.04 × 10²¹ V/m² where it is small."]}, "run_times": {"this_property": ["Our DFT code, r²SCAN single point with electric field gradients, 2 runs (16 atoms): 19 s (120 k-points) and 62 s (280 k-points) on 16 vCPUs (Intel Xeon)."]}}